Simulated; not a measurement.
{"material": "amorphous Hf₅₄Zr₄₆ oxide", "nominal_atomic_percent": {"Hf": 18.0, "O": 66.67, "Zr": 15.33}, "how_its_cells_were_made": "The learned potential PET-MAD-S 1.6 cooled 6 melts of about 100 atoms (starting temperature 4100 to 4500 K) at 91 to 98 K/ps, with its pressure corrected to DFT's, to 45% of their starting temperature, and then to 300 K in a few ps. VASP, in r²SCAN+rVV10 without spin, then relaxed each glass's atoms and volume at 0 K. Springs kept the hot anions from pairing. So fast a quench leaves more disorder than a real glass has, and the composition may really crystallise or unmix.", "cell": "Number 6 of 6. One cell's values scatter about the glass's.", "atoms_in_the_cell": {"Hf": 18, "O": 68, "Zr": 16}, "structure": {"method": "A learned potential's quench, last relaxed in r²SCAN+rVV10 by our DFT code.", "cubic_cell_side_angstrom": 10.765, "positions_angstrom": {"Hf": [[9.9, 4.17, 0.76], [9.22, 0.87, 8.85], [7.12, 6.11, 0.39], [2.41, 1.19, 3.28], [1.1, 3.66, 8.27], [8.94, 5.21, 8.43], [2.61, 6.9, 7.02], [5.64, 8.27, 6.28], [7.23, 10.34, 0.59], [4.38, 2.62, 8.13], [5.5, 1.44, 3.09], [10.45, 8.19, 6.48], [4.45, 9.15, 3.55], [10.27, 5.01, 5.19], [2.24, 3.32, 1.06], [3.93, 0.45, 0.33], [5.23, 4.56, 2.63], [4.1, 5.36, 10.12]], "O": [[0.59, 0.38, 3.18], [1.87, 3.09, 3.1], [10.15, 8.29, 10.14], [7.73, 10.29, 9.4], [4.54, 6.52, 6.49], [7.71, 8.26, 0.38], [2.63, 10.04, 4.41], [0.9, 4.9, 1.48], [2.14, 1.15, 1.14], [6.66, 3.04, 2.61], [9.51, 6.86, 5.22], [8.37, 1.59, 10.58], [8.49, 8.11, 3.12], [0.43, 2.62, 0.34], [2.54, 2.22, 7.52], [5.25, 6.99, 10.56], [9.93, 2.98, 5.23], [1.32, 10.36, 7.22], [4.33, 2.1, 10.09], [3.44, 5.18, 1.39], [8.55, 1.02, 6.91], [3.7, 8.79, 7.26], [8.92, 10.3, 1.73], [4.89, 10.03, 5.34], [9.3, 7.1, 7.75], [9.43, 2.6, 2.12], [1.44, 7.69, 5.49], [9.04, 0.91, 4.21], [7.81, 4.3, 7.13], [10.63, 2.06, 7.86], [1.62, 1.62, 5.3], [3.24, 6.83, 9.04], [6.0, 1.17, 0.92], [10.26, 9.61, 4.98], [10.51, 4.54, 9.59], [1.04, 7.75, 8.02], [7.04, 6.78, 6.12], [4.14, 2.66, 2.07], [3.72, 4.92, 3.96], [2.52, 4.02, 9.8], [4.66, 3.48, 6.27], [7.36, 9.64, 5.82], [6.53, 2.07, 8.45], [6.32, 4.79, 4.54], [0.57, 9.36, 1.56], [6.43, 10.27, 2.89], [9.11, 6.09, 1.06], [4.69, 0.71, 7.42], [6.2, 8.59, 8.21], [5.19, 4.48, 8.66], [3.97, 1.73, 4.54], [0.39, 7.19, 2.82], [5.28, 9.7, 0.03], [2.35, 4.8, 6.99], [6.68, 1.67, 4.81], [6.49, 6.12, 2.33], [1.33, 5.05, 4.58], [10.71, 0.21, 10.08], [5.79, 7.86, 4.19], [10.56, 4.84, 7.14], [7.51, 6.45, 9.2], [4.02, 0.01, 2.37], [2.87, 9.86, 9.86], [5.71, 4.46, 0.48], [8.07, 4.24, 10.37], [9.77, 9.66, 7.94], [2.96, 7.86, 3.01], [8.84, 4.84, 3.72]], "Zr": [[9.74, 8.06, 1.36], [6.62, 2.72, 10.35], [6.61, 0.71, 6.55], [4.5, 8.49, 9.32], [10.6, 0.82, 1.31], [2.85, 3.58, 5.24], [3.02, 0.15, 6.34], [0.91, 9.44, 9.14], [1.05, 8.99, 3.58], [8.18, 9.89, 3.96], [2.06, 5.94, 2.87], [8.36, 2.83, 3.81], [6.01, 5.0, 6.56], [10.43, 1.1, 5.8], [8.32, 8.34, 9.02], [7.56, 6.5, 4.15]]}}, "density": {"method": "The volume that VASP's r²SCAN+rVV10 gave after the learned potential's quench.", "known_error": "It was 4% from the measured density (root mean square) in 45 oxide glasses and dense films.", "g_per_cm3": 7.67}, "thermal_conductivity": {"method": "Calculated by the harmonic theory of Allen and Feldman, in r²SCAN+rVV10 without spin, by our plane-wave PAW DFT code. That relaxed the cell's atoms again at its volume, to 0.003 eV/Å, and found its force constants by perturbation theory, at 500 eV and Γ. They were interpolated to 4×4×4 wavevectors, with the long-ranged forces of the Born charges. A mode's diffusivity sums its couplings to the others by the heat flux, and we gave that sum's delta function a Gaussian's standard deviation of 1.1 meV, which is four spacings of the lower half of the modes. The modes have Bose–Einstein statistics, and the structure is frozen at every temperature. Anharmonicity, the long free paths of sound waves, any electrons' heat and a film's interfaces are left out.", "known_error": "It usually reads low, and it failed its check on films. For about 55 bulk oxide glasses at room temperature, it gave a median 0.8 of the measured value, and 0.65 to 1.1 for eight in ten. About a quarter of those were measured as diffusivities, which we multiplied by our own heat capacities. For 19 oxide and nitride films the median was 0.8 too, but that range was 0.5 to 1.6, and it predicted the changes between one laboratory's films no better than assuming none. In–Zn and In–Ga–Zn oxides read 0.45 to 0.75, and no oxide of Hf or Zr could be checked. Other temperatures are nearly unchecked, and the cold values can be much lower still, as Si₃N₄'s was at 100 K.", "at_300_k_w_per_m_k": 0.911, "along_x_y_and_z_at_300_k_w_per_m_k": [0.957, 0.902, 0.873], "by_temperature_w_per_m_k": {"100 K": 0.443, "150 K": 0.619, "200 K": 0.75, "250 K": 0.844, "300 K": 0.911, "400 K": 0.993, "500 K": 1.04, "600 K": 1.07}}, "dielectric_response": {"method": "Perturbation theory in r²SCAN+rVV10 by our DFT code, on a shifted 2×2×2 mesh, with the ions' part from the harmonic modes at Γ. One soft mode can dominate that part in a cell.", "known_error": "These weren't themselves checked against measurements. In 356 oxide cells both constants were a median 2% above those of a method in VASP, whose static constant erred by about 25% against measured oxides. That one was 1.6 to 1.8 times too high for five of nine films with much La or Zr, and only 0.4 to 0.6 of the four highest measured constants, those of Nb₂O₅, SrTa₂O₆, LaLuO₃ and a bismuth borate.", "electronic_dielectric_constant": 4.6, "static_dielectric_constant": 21.6, "mean_born_charges_e": {"Hf": 4.95, "O": -2.53, "Zr": 5.2}}, "run_times": ["r²SCAN+rVV10 relaxation, perturbation theory with a field and Allen–Feldman sums in our DFT code (102 atoms): 734 s on 16 vCPUs (AMD EPYC)."]}